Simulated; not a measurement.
{"formula": "CrFe3B2", "space_group": "Fmm2", "property": "electric field gradients and quadrupole couplings", "method": {"name": "r²SCAN", "program": "dft", "known_error": "In our tests on 74 crystals, none a known magnet or with a U, 83 quadrupole couplings lay typically 10% from the measured ones, but small ones can be far off, and in four salts with nearly degenerate d orbitals Fe's Mössbauer splittings were mostly 1.6 to 3 times too large."}, "notes": ["The gradients are for atoms at rest. Vzz is the tensor's principal value of largest size. A coupling is the size of eQVzz/h, for the isotope's tabulated quadrupole moment Q (Stone, IAEA, INDC(NDS)-0833, 2021). A site's number counts its element's sites in the structure's order.", "The gradients are those of the magnetic state, whose order, uneven filling of the orbitals or slight distortion can give a site a gradient or an asymmetry that the structure's symmetry forbids. Where it makes a site's atoms differ, the largest is given. An NQR line leaves out the hyperfine field of that order, which would split it.", "The remaining notes are on the crystal's structure and ground state.", "r²SCAN puts the magnetic metals Cr, Fe and Co too low in energy beside many of their compounds, so one that has been made can seem unstable, most of all where that element is among its competing phases.", "r²SCAN can give a metal moments that are too large, or that the real one lacks, and can choose the wrong order."], "caution": "Some of these results are doubtful; see the notes after them.", "values": {"sites": {"Cr": {"Vzz_1e21_V_per_m2": -3.56, "asymmetry": 0.44, "isotope": "53Cr", "quadrupole_coupling_size_MHz": 12.9, "highest_NQR_line_MHz": 6.66}, "Fe1": {"Vzz_1e21_V_per_m2": -0.99, "asymmetry": 0.22}, "Fe2": {"Vzz_1e21_V_per_m2": 2.07, "asymmetry": 0.45}, "B": {"Vzz_1e21_V_per_m2": 1.08, "asymmetry": 0.41, "Vzz_axis": "towards a neighbouring B", "isotope": "11B", "quadrupole_coupling_size_MHz": 1.06, "highest_NQR_line_MHz": 0.547}}}, "structure": {"cell": {"a": 4.225, "b": 7.243, "c": 7.203}, "sites": [["Cr", "4a", 0, 0, 0], ["Fe", "4a", 0, 0, 0.3356], ["Fe", "8c", 0, 0.1675, 0.6688], ["B", "8b", 0.25, 0.25, 0.42]], "relaxed_in": "r²SCAN", "starting_structure": "a calculated one from the Materials Project"}, "ground_state": {"method": "r²SCAN", "program": "dft", "energy_above_hull_meV_per_atom": 95, "magnetic_order": "ferromagnetic"}, "notes_on_the_results": {"notes": ["By Löwdin's projections, B's p orbital along the axis of Vzz holds 0.78 electrons, and the two across it 1.02 each on average. These counts move charge from anions to cations, so they compare only between sites with like neighbours, and to about 0.03 electron. In our tests such counts followed large changes of a gradient, but not always those of about 10%.", "At Cr, Fe1 and Fe2, a coarser mesh of k-points may change the gradient by up to a quarter, or by 0.04 × 10²¹ V/m² where it is small."]}, "run_times": {"this_property": ["r²SCAN single point with electric field gradients, 2 runs (6 atoms, spin-polarised): 64 s (15×15×15 k-mesh) and 3.0 min (20×20×20 k-mesh) on 16 vCPUs (AMD EPYC).", "r²SCAN single point (6 atoms, 12×12×12 k-mesh, spin-polarised): 2.6 min on 4 vCPUs (AMD EPYC).", "Together these used 76 vCPU-minutes."]}}